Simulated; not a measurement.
{"formula": "BaAgTaSe4", "space_group": "P2_1/m", "property": "electric field gradients and quadrupole couplings", "method": {"name": "r²SCAN+rVV10", "program": "dft", "known_error": "In our tests on 74 crystals, 83 quadrupole couplings of various elements lay typically 10% from the measured ones, and within 25% four times in five, though small ones can be far off."}, "notes": ["The gradients are for atoms at rest. Vzz is the tensor's principal value of largest size. A coupling is the size of eQVzz/h, for the isotope's tabulated quadrupole moment Q (Stone, IAEA, INDC(NDS)-0833, 2021). A site's number counts its element's sites in the structure's order.", "Spin–orbit coupling is left out, which can move the gradients at and beside Ta. In our tests it moved some heavy elements' by next to nothing, and Bi's in Bi₂Se₃ by over half.", "The remaining notes are on the crystal's structure and ground state.", "r²SCAN+rVV10 puts Cu's and Ag's filled d levels too high, so such a compound's gap is typically 0.6 to 1.1 eV too narrow, and can close."], "values": {"sites": {"Ag": {"Vzz_1e21_V_per_m2": -7.33, "asymmetry": 0.49}, "Ba": {"Vzz_1e21_V_per_m2": -6.68, "asymmetry": 0.55, "Vzz_axis": "at 36° to its shortest bond (to Se)", "isotope": "137Ba", "quadrupole_coupling_size_MHz": 38.1, "highest_NQR_line_MHz": 20.0}, "Ta": {"Vzz_1e21_V_per_m2": -12.0, "asymmetry": 0.37, "isotope": "181Ta", "quadrupole_coupling_size_MHz": 920, "highest_NQR_line_MHz": 194}, "Se1": {"Vzz_1e21_V_per_m2": 5.44, "asymmetry": 0.14}, "Se2": {"Vzz_1e21_V_per_m2": 13.5, "asymmetry": 0.32}, "Se3": {"Vzz_1e21_V_per_m2": 7.38, "asymmetry": 0.25}}}, "structure": {"cell": {"a": 6.285, "b": 7.486, "c": 8.833, "beta": 104.79}, "sites": [["Ag", "2e", 0.2003, 0.25, 0.3588], ["Ba", "2e", 0.2637, 0.25, 0.921], ["Ta", "2e", 0.6982, 0.25, 0.3106], ["Se", "2e", 0.8561, 0.25, 0.087], ["Se", "2e", 0.9583, 0.25, 0.5595], ["Se", "4f", 0.4589, -0.0043, 0.2731]], "relaxed_in": "r²SCAN+rVV10", "starting_structure": "a calculated one from the Alexandria database"}, "ground_state": {"method": "r²SCAN+rVV10", "program": "dft", "energy_above_hull_meV_per_atom": 59, "magnetic_order": "none"}, "run_times": {"this_property": ["r²SCAN+rVV10 single point with electric field gradients (14 atoms, 90 k-points): 20 s on 16 vCPUs (Intel Xeon)."]}}